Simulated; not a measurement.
{"formula": "TiCo4Al5", "space_group": "P4/mmm", "property": "plasma frequency and Fermi velocity", "method": {"name": "r²SCAN", "program": "The DFT code and BoltzTraP2 26.3.1", "known_error": "In our tests on 28 metals, its plasma frequencies missed the measured ones by 13% in the median and were mostly too high, most of all in the magnets Fe and FeSn, at 1.7 and 2.6 times the measured."}, "notes": ["BoltzTraP2 interpolated the bands from 6970 irreducible k-points. The sums over the Fermi surface are at 300 K, without spin–orbit coupling, averaged over magnetic domains. The plasma frequency is Drude's, unscreened. All electrons are taken to have one mean free path λ, which isn't calculated. Correlations that make electrons heavier are left out.", "These are the figures of the magnetic order that is given, and can change much with that order.", "The remaining notes are on the crystal's structure and ground state.", "r²SCAN puts the magnetic metals Cr, Fe and Co too low in energy beside many of their compounds, so one that has been made can seem unstable, most of all where that element is among its competing phases."], "caution": "The crystal's structure or ground state is in some doubt; see the notes after the results.", "values": {"plasma_frequency_eV": 2.94, "rms_fermi_velocity_1e5_m_per_s": 3.05, "resistivity_times_mean_free_path_1e-16_ohm_m2": 19.3, "lowest_plasma_frequency_eV": 2.87, "highest_plasma_frequency_eV": 2.98, "resistivity_times_mean_free_path_along_best_axis_1e-16_ohm_m2": 18.9, "resistivity_times_mean_free_path_along_worst_axis_1e-16_ohm_m2": 20.2}, "structure": {"cell": {"a": 2.829, "c": 15.358}, "sites": [["Ti", "1a", 0, 0, 0], ["Co", "2g", 0, 0, 0.2223], ["Co", "2g", 0, 0, 0.4077], ["Al", "1d", 0.5, 0.5, 0.5], ["Al", "2h", 0.5, 0.5, 0.1302], ["Al", "2h", 0.5, 0.5, 0.3148]], "relaxed_in": "r²SCAN", "starting_structure": "a calculated one from the Alexandria database"}, "ground_state": {"method": "r²SCAN", "program": "dft", "energy_above_hull_meV_per_atom": 24, "magnetic_order": "antiferromagnetic"}, "notes_on_the_results": {"notes": ["The plasma frequency is 2.98 eV in the ab plane and 2.87 along c, with a root mean square of 2.94. On their own k-mesh, these sums have 0.44 states per eV and atom at the Fermi level.", "The resistivity times λ is 18.9 × 10⁻¹⁶ Ω m² in the ab plane and 20.2 along c, with a harmonic mean of 19.3.", "The remaining notes are on the crystal's structure and ground state.", "DFT often gives a metal weak moments that the real one lacks, so this one's may not be real.", "In its magnetic order, a distortion strains the crystal by up to 0.7%, which is averaged out in the structure that is given."]}, "run_times": {"this_property": ["r²SCAN single point with band energies, 35 runs (20 atoms, 392 k-points, spin-polarised): from 42 s (bands at 72 k-points) to 1.8 min (bands at 410 k-points) on 16 vCPUs (AMD EPYC), summing to 48 min.", "BoltzTraP2, band interpolation and Boltzmann transport, 5 runs (20 atoms, 20 bands): from 5 s (72 irreducible k-points) to 65 s (2,673 irreducible k-points) on 4 vCPUs (AMD EPYC), summing to 92 s.", "BoltzTraP2, band interpolation and Boltzmann transport (20 atoms, 20 bands, 6,970 irreducible k-points): 3.3 min on 32 vCPUs (AMD EPYC).", "Together these used 15 vCPU-hours."]}}